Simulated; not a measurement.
{"property": "adsorption energy", "adsorbate": "TiF4", "adsorbate_name": "titanium tetrafluoride", "adsorbate_formula": "F4Ti", "surface": "bare W(110)", "series": ["Adsorption of compounds of Ti on bare W(110), changing the ligands", "Adsorption of the compounds MF4 on bare W(110), changing the central atom M", "Adsorption of TiF4 on the close-packed faces of bare metals, changing the metal", "Adsorption of TiF4 on the metals, nitrides and oxides that meet in selective deposition, changing the surface"], "definition": "The energy of the slab with one adsorbate, less those of the relaxed clean slab and the free adsorbate, so that a negative one means binding. It has no zero-point, thermal or spin–orbit term.", "method": "Plane-wave PAW DFT, with a dipole correction and Gaussian smearing of 0.2 eV, extrapolated to none. r²SCAN+rVV10 relaxed the slabs at a cutoff of 570 eV with a Γ-centred 3×3 mesh. rev-vdW-DF2 and vdW-DF2 each relaxed the lowest structure and its references again, with no search of its own (so a looser form may be lower in it) and with the slab scaled to its own lattice, at 510 eV (570 for vdW-DF2). The free adsorbate is in a box, at Γ with 0.01 eV of smearing. The DFT code's cutoffs are the middle of a smooth edge, and its single points have its search for lower electronic states. The slab's runs have no spin, and that with the adsorbate was tested for a magnetic state.", "slab": "The slab was cut from the bulk crystal, with 4 atomic layers. The lowest 2 are held at the bulk's places. Its cell has 64 W, and one adsorbate on one side, which is 0.88 per nm².", "search": "The learned potential PET-MAD with D3 and another learned potential proposed poses from 208 starts and 48 further moves. DFT took a few steps in 10 trials, and went on to relax 2. The search was for the whole molecule, and didn't look for its reactions, whose products may lie much lower. Starts were put in contact, so a barrier may lie between the gas and a structure here.", "known_errors": "Against 16 measured energies of NH₃ and small organic molecules on Cu, Ag, Au and Pt, r²SCAN+rVV10 failed our check. It missed them by 0.22 eV on average (31% of their mean), always binding too strongly, and changes between like cases by 0.22 eV (42%). The other methods' errors in the energies were 11% in rev-vdW-DF2, 34% in vdW-DF2 and 55% in RPBE (4 cases). None of those adsorbates had F or Ti. Against the RPA on its own structures, on Cu, Ru, Mo and TiN, r²SCAN+rVV10 bound molecules more strongly by 0.42 eV on average (44%, in 38 cases), and atoms and radicals by 0.45 eV (12%, in 17). rev-vdW-DF2 did so by 21% and 13%. In 70 random cases, two searches that were at least as thorough as this one differed by over 0.05 eV in five (by up to 1.2 eV, or about 50%), and in a sixth only one of them found a minimum with the molecule whole. So a lower structure is missed in a few per cent or more. In 25 cases, 1.3 to 2 times the area moved the energy by 0.02 eV on average (1%), and 0.19 at most. On ten metallic faces two more held layers moved CO's and O's energies by 0.06 eV on average (2%), and by 0.13 at most.", "adsorption_energy_eV": {"r²SCAN+rVV10": -2.31, "rev-vdW-DF2": -1.84, "vdW-DF2": -1.5}, "agreement": "The 3 functionals agree on the sign. They span 0.81 eV, or 35% of r²SCAN+rVV10's value.", "log10_of_the_desorption_rate_per_s": {"about": "Only an estimate, which takes the binding energy for the barrier. Its prefactor of 1e16 per second is assumed, and could be off by two or three powers of ten. Each 0.1 eV of error in the energy is about another, and r²SCAN+rVV10 mostly binds too strongly, so the true rate is probably higher, and may lie outside the range. A reaction may come first.", "150 °C": {"r²SCAN+rVV10": -12, "range_over_the_functionals": [-12, -2]}, "300 °C": {"r²SCAN+rVV10": -4, "range_over_the_functionals": [-4, 3]}}, "in_r²SCAN+rVV10": {"geometry": {"about": "A bond here is a distance within 0.4 Å of the sum of two covalent radii, or 0.3 Å with H.", "binding": "Its Ti is bonded to 1 W of the surface; 3 of its F are each bonded to 1 W of the surface.", "bonds_to_the_surface": {"adsorbate Ti (which had bonds to 4 F) to surface W": {"ang": [2.63], "bond_index_ICOBI": [0.72]}, "adsorbate F (which had bonds to 1 Ti) to surface W": {"ang": [2.08, 2.09, 2.09], "bond_index_ICOBI": [0.34, 0.34, 0.34]}}, "height_of_its_lowest_F_over_the_outermost_W_ang": 2.11, "its_most_changed_bonds_free_and_adsorbed_ang": {"Ti–F": [[1.748, 1.979], [1.748, 1.978], [1.748, 1.964], [1.748, 1.769]]}, "largest_move_in_the_slab_but_for_H_ang": {"W": 0.15}, "shortest_distance_to_its_periodic_images_ang": 8.09}, "parts_of_the_energy_eV": {"straining_the_slab": 0.38, "straining_the_adsorbate": 3.58, "joining_the_two_in_those_shapes": -6.27}, "rVV10's_term_within_the_whole_eV": -0.43, "bader_charges_e": {"net_on_the_adsorbate's_atoms": -0.91, "at_its_closest_bonds_before_and_after": {"adsorbate Ti (which had bonds to 4 F)": [2.42, 1.91], "adsorbate F (which had bonds to 1 Ti)": [-0.61, -0.72], "surface W": [-0.06, -0.26]}}, "dipole_of_the_free_adsorbate_debye": 0.0, "work_function_clean_and_covered_eV": [4.99, 5.26], "d_band_centre_of_the_clean_site_from_the_fermi_level_eV": {"W": 0.0}, "vibrations": {"about": "Harmonic and unscaled. The slab is fixed but for atoms bonded to the adsorbate (unless 6.5 or more times as heavy as their partner), so some modes are partly the slab's. The zero-point change is with all of it fixed. The adsorbed list has only modes with over 12% of their kinetic energy on the adsorbate. Modes against the surface are rough, and those under 100 cm⁻¹ aren't listed.", "free_per_cm": [801, 798, 798, 707, 214, 213, 213, 188, 188], "adsorbed_per_cm": [721, 472, 458, 402, 390, 336, 324, 262, 248, 219, 183, 155, 142, 138, 136, 121], "change_of_zero_point_energy_on_adsorption_eV": 0.02}, "other_relaxed_structures": [{"binding": "Its Ti is bonded to 2 W of the surface; 4 of its F are each bonded to 1 W of the surface.", "closest_bonds": ["adsorbate Ti (which had bonds to 4 F) to surface W, 2.65 Å", "adsorbate Ti (which had bonds to 4 F) to surface W, 2.65 Å"], "energy_from_the_same_zero_eV": -2.09}], "structure": {"about": "In Å, from the slab's nearest atom, with z along the outward normal.", "cell_ang": [[10.951, 0.0, 0.0], [-3.65, 10.325, 0.0], [0.0, 0.0, 24.0]], "adsorbate": ["Ti -1.18 -1.67 2.21", "F -1.88 -2.66 3.50", "F -0.05 -0.07 2.08", "F -2.55 -0.24 2.17", "F 0.62 -2.49 2.17"], "nearest_atoms_of_the_slab": ["W 0.00 0.00 0.00", "W 0.87 -2.67 0.11", "W -2.80 -0.07 0.11", "W -1.90 -2.68 -0.10", "W -0.95 2.56 -0.07", "W 2.73 -0.04 -0.07", "W 1.78 -5.21 -0.06", "W -5.51 -0.06 -0.06", "W -3.68 2.53 -0.05", "W 3.62 -2.63 -0.05", "W 1.80 2.55 -0.07", "W -0.95 -5.23 -0.04", "W -4.62 -2.64 -0.04"]}}, "as_the_other_functionals_relaxed_it": {"rev-vdW-DF2": {"lattice_longer_by_percent": 0.3, "bond_from_its_Ti_to_W_ang": 2.64}, "vdW-DF2": {"lattice_longer_by_percent": 2.7, "bond_from_its_Ti_to_W_ang": 2.71}}, "orbital_levels_from_the_vacuum_eV": {"about": "An empty level within 1.2 eV of the vacuum is left out.", "r²SCAN+rVV10": {"free_adsorbate": {"highest_filled": -10.9, "lowest_empty": -3.96}}}, "runs_below": "They are those on the slab with its adsorbate, and any that ran out of memory. The references' had like inputs, and are left out with their warnings. The first steps were stopped after six on purpose, which the DFT code can call a failure.", "run_times": ["relaxations with a learned potential, and not DFT (69 atoms): 21 s on one shared H100.", "search for poses with the learned potential PET-MAD-S 1.6.0 and D3 (69 atoms): 478 s on 16 vCPUs (Intel Xeon).", "r²SCAN+rVV10 first steps from several poses in the DFT code, 3 runs (69 atoms): 620 to 1,089 s each on 8 vCPUs (AMD EPYC).", "r²SCAN+rVV10 forces at displaced structures, for vibrations, in the DFT code (69 atoms): 3,568 s on 8 vCPUs (AMD EPYC).", "r²SCAN+rVV10 single point (69 atoms): 1,028 s on 16 vCPUs (Intel Xeon).", "r²SCAN+rVV10 single point (69 atoms): 564 s on 8 vCPUs (Intel Xeon).", "rev-vdW-DF2 relaxation (69 atoms): 169 s on 8 vCPUs (AMD EPYC).", "rev-vdW-DF2 single point (69 atoms): 103 s on 8 vCPUs (Intel Xeon).", "vdW-DF2 relaxation (69 atoms): 221 s on 8 vCPUs (AMD EPYC).", "vdW-DF2 single point (69 atoms): 157 s on 8 vCPUs (Intel Xeon)."]}